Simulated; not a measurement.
{"formula": "SrPbGeS4", "space_group": "P2_1/m", "property": "orbital make-up of the electronic states", "method": {"name": "r²SCAN+rVV10, with Löwdin's projections of the states", "program": "our DFT code", "known_error": "In our tests on 61 crystals, our DFT code and VASP agreed within 0.05 eV on a centre and 1 point on a share nine times in ten, but another choice of orbitals often changes a share by 10 to 60% of itself, and typically moves a centre by 0.1 eV, or by 0.3 for an early metal's d and 0.7 for a metal's p."}, "notes": ["Our DFT code projects the states on free atoms' orbitals, made orthogonal by Löwdin's method, and our own script averages over energy, so counts and shares are approximate.", "A shell's centre is the mean energy of the middle 80% of its filled states, over all its element's atoms, and its marks are the means around their 10% and 90% points. Its count includes its share of the bonds, so a formally empty shell has one too.", "Energies are from the valence-band top, and states are counted down to −17 eV. A shell may have gaps between its marks, so its centre is a mean and needn't be a level. Weight in a distant band can pull a mark far out, and the centre too.", "The shares of the highest filled and the lowest empty state are means over any states that are degenerate with them. Those within 0.3 eV can differ, since a flatter band nearby can outweigh that state.", "The rest of the states lies in shells that aren't named, such as most elements' outer s, or in no orbital, as between the atoms. Most metals' empty p shells aren't projected on, so their neighbours' counts and shares take in part of that weight.", "The empty d shell of Sr is projected on for the shares, and not for the counts.", "The d shell of Sr is wide enough to take in part of the neighbours' states, so its weight in the filled states can be too high.", "These states are calculated without spin–orbit coupling, which would split Pb 6p.", "The remaining notes are on the crystal's structure and ground state.", "The gap in r²SCAN+rVV10 is typically 20 to 30% too narrow, by our tests.", "With spin–orbit coupling a gap in r²SCAN+rVV10 is usually too narrow, so it needn't be nearer the real one than the gap without."], "structure": {"cell": {"a": 6.741, "b": 6.606, "c": 8.149, "beta": 108.02}, "sites": [["Sr", "2e", 0.2309, 0.25, 0.0571], ["Pb", "2e", 0.2468, 0.25, 0.564], ["Ge", "2e", 0.7703, 0.25, 0.2032], ["S", "2e", 0.5834, 0.25, 0.38], ["S", "2e", 0.605, 0.25, 0.9242], ["S", "4f", 0.0039, 0.0049, 0.7354]], "relaxed_in": "r²SCAN+rVV10", "starting_structure": "a calculated one from the Alexandria database"}, "values": {"filled_shells": {"Pb 6s": {"electrons_per_atom": 2.0, "centre_eV": -6.92, "lower_mark_eV": -8.6, "upper_mark_eV": -1.7}, "Pb 6p": {"electrons_per_atom": 1.4, "centre_eV": null, "lower_mark_eV": null, "upper_mark_eV": -1.2}, "Ge 4s": {"electrons_per_atom": 1.2, "centre_eV": -9.97, "lower_mark_eV": -13.9, "upper_mark_eV": -6.3}, "Ge 4p": {"electrons_per_atom": 2.3, "centre_eV": null, "lower_mark_eV": null, "upper_mark_eV": -2.6}, "S 3p": {"electrons_per_atom": 4.8, "centre_eV": -1.92, "lower_mark_eV": -4.9, "upper_mark_eV": -0.6}}, "shares_within_0.3_eV_of_the_valence_band_top_percent": {"S 3p": 96, "Sr 4d": 1, "Pb 6p": 1, "the rest": 2}, "shares_within_0.3_eV_of_the_conduction_band_bottom_percent": {"Pb 6p": 40, "S 3p": 23, "Ge 4s": 17, "Sr 4d": 5, "Ge 4p": 3, "Pb 6s": 1, "the rest": 11}, "shares_of_the_highest_filled_state_percent": {"S 3p": 98, "Pb 6p": 1, "the rest": 1}, "shares_of_the_lowest_empty_state_percent": {"Pb 6p": 45, "S 3p": 18, "Ge 4s": 16, "Ge 4p": 3, "Pb 6s": 2, "Sr 4d": 2, "the rest": 14}}, "ground_state": {"method": "r²SCAN+rVV10", "program": "our DFT code", "energy_above_hull_meV_per_atom": 20, "magnetic_order": "none"}, "notes_on_the_results": {"notes": ["Part of Pb 6p lies far down, among the s bands, which pull its lower mark down to −12.5 eV, and can pull its centre too, which comes out at −3.92 eV, so neither is given as a value.", "Part of Ge 4p lies far down, among the s bands, which pull its lower mark down to −12.2 eV, and can pull its centre too, which comes out at −6.36 eV, so neither is given as a value."]}, "run_times": {"this_property": ["Our DFT code, r²SCAN+rVV10 single point with density of states, 2 runs (14 atoms, 4×4×4 k-mesh, 567-point k-mesh for the density of states): 32 to 57 s each on 16 vCPUs (Intel Xeon).", "Of these, the runs added for the analysis of the shells (methods run: r²SCAN+rVV10) used 8.5 vCPU-minutes.", "Of these, the runs added for the analysis of the band edges (methods run: r²SCAN+rVV10) used 15 vCPU-minutes.", "A calculation may also rest on runs that weren't added for it."]}}